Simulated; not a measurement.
{"material": "amorphous Si₀.₆La₀.₄O₁.₈ on 4H-SiC", "family": "amorphous insulators on GaN and silicon carbide", "design": {"channel": "4H-SiC", "host": "Si", "guest": "La", "share": 0.4, "nitrogen": 0}, "what": "one periodic stack of amorphous Si₀.₆La₀.₄O₁.₈ and 4H-SiC(0001), with two interfaces", "formula": "La14C120H24O75Si141", "method": "Quenched from the melt with the learned potential PET-MAD, and partly relaxed in r²SCAN with the channel's inner planes held. The barriers use this stack's line-up, HSE06 edges for the channel, and dielectric-dependent PBE0 edges for the vibrating glass. The channel is two mirrored halves, whose backs are capped with hydrogen and face each other across a gap.", "check_against_measurements": {"summary": "Barriers for holes were compared with 18 photoemission values from three groups, mostly of simple oxides on GaN. A change of insulator within one group's values was 0.63 eV off, against 1.03 eV for predicting no change, but among the metal oxides alone it was hardly better than predicting no change. Barriers for electrons failed the same check (1.6 eV off, no better than no change), and oxynitrides, the interface's own dipole and the other properties are unchecked.", "properties": {"barrier for holes": {"bar": "missed, with an error in a change of 0.63 eV, where 0.5 was allowed and predicting no change gives 1.03", "least_change_taken_as_resolved": "0.65 eV"}}, "failed": {"barrier for electrons": "an error in a change of 1.63 eV, against a bar of 0.50 and 1.60 for predicting no change"}}, "known_limit": "Against 12 measured cases on GaN and SiC, ten of this method's conduction edges were within about 0.8 eV, as often high as low. MgO's was about 3 eV too low, and that of an oxide of Al and Ti 1.5 eV too high. So a change in the barrier for electrons between insulators was no better than predicting none.", "caveats": ["By our own rule, a cell is partly crystallised if its cations' strongest Bragg peak is over half a perfect crystal's. Glassy ones have 0.15 to 0.4 of it, and some lie between.", "The hybrid's gaps of these glasses can miss those of real films by about 2 eV either way. Silica's is 9.9 eV against a measured 8.9 (Afanas'ev and Stesmans, 2000), and MgO's barriers on GaN are 2.3 eV for holes and 0.1 for electrons, against a measured 1.2 and 2.8 (Supardan and colleagues, 2019)."], "against_photoemission": "This very pair wasn't compared. In the check's SiO₂ on 4H-SiC, the insulator's conduction edge over the channel's valence edge is 0.13 eV above one group's measured value, and the barrier for holes is 0.88 eV above one group's measured value. This design may miss by another amount.", "quench_ps": 13.8, "partly_crystallised": false, "strongest_bragg_peak_of_the_cations": 0.27, "barriers_ev": {"electrons": 2.49, "holes": 1.727}, "r2scan_gap_at_one_k_point_ev": 2.453, "largest_force_left_ev_angstrom": 0.04, "structure_from_learned_potential": {"lattice_angstrom": [[9.228, 5.328, 0.0], [-9.228, 5.328, 0.0], [0.0, 0.0, 46.656]], "sites_fractional": [["Si", 0.0004, 0.5042, 0.5844], ["Si", 0.1654, 0.834, 0.5881], ["Si", 0.9958, 0.9974, 0.5892], ["Si", 0.1639, 0.3349, 0.5876], ["Si", 0.335, 0.6692, 0.5861], ["Si", 0.3324, 0.1655, 0.5897], ["Si", 0.506, 0.502, 0.5882], ["Si", 0.6648, 0.8376, 0.587], ["Si", 0.4979, 0.0003, 0.5853], ["Si", 0.6673, 0.3357, 0.5862], ["Si", 0.8353, 0.6697, 0.5853], ["Si", 0.8354, 0.1702, 0.5861], ["C", 0.1688, 0.669, 0.5735], ["C", 0.3318, 0.0018, 0.5741], ["C", 0.1657, 0.1676, 0.576], ["C", 0.3356, 0.4999, 0.5757], ["C", 0.4993, 0.8342, 0.5722], ["C", 0.4985, 0.3331, 0.5745], ["C", 0.6668, 0.6703, 0.5741], ["C", 0.832, 0.0018, 0.5742], ["C", 0.667, 0.1687, 0.5742], ["C", 0.8329, 0.5016, 0.5724], ["C", 0.0004, 0.8352, 0.5736], ["C", 0.0011, 0.3359, 0.5725], ["Si", 0.1673, 0.6676, 0.533], ["Si", 0.3325, 0.0005, 0.5336], ["Si", 0.1665, 0.1666, 0.5343], ["Si", 0.3339, 0.4996, 0.5337], ["Si", 0.4998, 0.8333, 0.5326], ["Si", 0.4991, 0.333, 0.5336], ["Si", 0.6664, 0.6674, 0.5333], ["Si", 0.8332, 0.0001, 0.5335], ["Si", 0.6668, 0.1671, 0.5331], ["Si", 0.8332, 0.5002, 0.5325], ["Si", 0.0002, 0.834, 0.5334], ["Si", 0.0004, 0.3334, 0.5326], ["C", 0.1667, 0.5, 0.52], ["C", 0.3333, 0.8333, 0.52], ["C", 0.1667, 1.0, 0.52], ["C", 0.3333, 0.3333, 0.52], ["C", 0.5, 0.6667, 0.52], ["C", 0.5, 0.1667, 0.52], ["C", 0.6667, 0.5, 0.52], ["C", 0.8333, 0.8333, 0.52], ["C", 0.6667, 1.0, 0.52], ["C", 0.8333, 0.3333, 0.52], ["C", 0.0, 0.6667, 0.52], ["C", 0.0, 0.1667, 0.52], ["Si", 0.1667, 0.5, 0.4794], ["Si", 0.3333, 0.8333, 0.4794], ["Si", 0.1667, 1.0, 0.4794], ["Si", 0.3333, 0.3333, 0.4794], ["Si", 0.5, 0.6667, 0.4794], ["Si", 0.5, 0.1667, 0.4794], ["Si", 0.6667, 0.5, 0.4794], ["Si", 0.8333, 0.8333, 0.4794], ["Si", 0.6667, 1.0, 0.4794], ["Si", 0.8333, 0.3333, 0.4794], ["Si", 0.0, 0.6667, 0.4794], ["Si", 0.0, 0.1667, 0.4794], ["C", 0.1667, 0.6667, 0.4659], ["C", 0.3333, 0.0, 0.4659], ["C", 0.1667, 0.1667, 0.4659], ["C", 0.3333, 0.5, 0.4659], ["C", 0.5, 0.8333, 0.4659], ["C", 0.5, 0.3333, 0.4659], ["C", 0.6667, 0.6667, 0.4659], ["C", 0.8333, 0.0, 0.4659], ["C", 0.6667, 0.1667, 0.4659], ["C", 0.8333, 0.5, 0.4659], ["C", 0.0, 0.8333, 0.4659], ["C", 0.0, 0.3333, 0.4659], ["Si", 0.1667, 0.6667, 0.4255], ["Si", 0.3333, 0.0, 0.4255], ["Si", 0.1667, 0.1667, 0.4255], ["Si", 0.3333, 0.5, 0.4255], ["Si", 0.5, 0.8333, 0.4255], ["Si", 0.5, 0.3333, 0.4255], ["Si", 0.6667, 0.6667, 0.4255], ["Si", 0.8333, 0.0, 0.4255], ["Si", 0.6667, 0.1667, 0.4255], ["Si", 0.8333, 0.5, 0.4255], ["Si", 0.0, 0.8333, 0.4255], ["Si", 0.0, 0.3333, 0.4255], ["C", 1.0, 0.5, 0.4121], ["C", 0.1667, 0.8333, 0.4121], ["C", 0.0, 0.0, 0.4121], ["C", 0.1667, 0.3333, 0.4121], ["C", 0.3333, 0.6667, 0.4121], ["C", 0.3333, 0.1667, 0.4121], ["C", 0.5, 0.5, 0.4121], ["C", 0.6667, 0.8333, 0.4121], ["C", 0.5, 1.0, 0.4121], ["C", 0.6667, 0.3333, 0.4121], ["C", 0.8333, 0.6667, 0.4121], ["C", 0.8333, 0.1667, 0.4121], ["Si", 1.0, 0.5, 0.3715], ["Si", 0.1667, 0.8333, 0.3715], ["Si", 0.0, 0.0, 0.3715], ["Si", 0.1667, 0.3333, 0.3715], ["Si", 0.3333, 0.6667, 0.3715], ["Si", 0.3333, 0.1667, 0.3715], ["Si", 0.5, 0.5, 0.3715], ["Si", 0.6667, 0.8333, 0.3715], ["Si", 0.5, 1.0, 0.3715], ["Si", 0.6667, 0.3333, 0.3715], ["Si", 0.8333, 0.6667, 0.3715], ["Si", 0.8333, 0.1667, 0.3715], ["C", 0.1667, 0.6667, 0.358], ["C", 0.3333, 0.0, 0.358], ["C", 0.1667, 0.1667, 0.358], ["C", 0.3333, 0.5, 0.358], ["C", 0.5, 0.8333, 0.358], ["C", 0.5, 0.3333, 0.358], ["C", 0.6667, 0.6667, 0.358], ["C", 0.8333, 0.0, 0.358], ["C", 0.6667, 0.1667, 0.358], ["C", 0.8333, 0.5, 0.358], ["C", 0.0, 0.8333, 0.358], ["C", 0.0, 0.3333, 0.358], ["H", 0.1667, 0.6667, 0.3351], ["H", 0.3333, 0.0, 0.3351], ["H", 0.1667, 0.1667, 0.3351], ["H", 0.3333, 0.5, 0.3351], ["H", 0.5, 0.8333, 0.3351], ["H", 0.5, 0.3333, 0.3351], ["H", 0.6667, 0.6667, 0.3351], ["H", 0.8333, 0.0, 0.3351], ["H", 0.6667, 0.1667, 0.3351], ["H", 0.8333, 0.5, 0.3351], ["H", 0.0, 0.8333, 0.3351], ["H", 0.0, 0.3333, 0.3351], ["Si", 0.9983, 0.5014, 0.0011], ["Si", 0.1678, 0.8355, 1.0], ["Si", 0.9997, 0.0042, 0.9992], ["Si", 0.1686, 0.3359, 0.0014], ["Si", 0.3319, 0.6662, 0.9979], ["Si", 0.3348, 0.1672, 0.0008], ["Si", 0.4988, 0.5009, 0.9979], ["Si", 0.6657, 0.8345, 0.9983], ["Si", 0.4992, 0.998, 0.0014], ["Si", 0.667, 0.3353, 0.0012], ["Si", 0.831, 0.6666, 0.0008], ["Si", 0.8362, 0.1679, 0.9998], ["C", 0.1661, 0.6682, 0.0126], ["C", 0.3335, 0.0007, 0.0143], ["C", 0.168, 0.1674, 0.0134], ["C", 0.334, 0.5019, 0.0129], ["C", 0.4986, 0.832, 0.0131], ["C", 0.4995, 0.3343, 0.013], ["C", 0.6649, 0.6673, 0.0125], ["C", 0.8333, 0.0008, 0.0131], ["C", 0.6679, 0.1667, 0.0124], ["C", 0.8327, 0.5011, 0.0149], ["C", 0.0, 0.8362, 0.0119], ["C", 0.0005, 0.3352, 0.0136], ["Si", 0.1669, 0.6671, 0.0537], ["Si", 0.3332, 0.9999, 0.0545], ["Si", 0.1669, 0.1667, 0.0541], ["Si", 0.3339, 0.5008, 0.0536], ["Si", 0.4996, 0.8326, 0.0537], ["Si", 0.4998, 0.3339, 0.0539], ["Si", 0.6658, 0.6666, 0.0535], ["Si", 0.8331, 0.9998, 0.0537], ["Si", 0.6672, 0.1665, 0.0539], ["Si", 0.8332, 0.5003, 0.0547], ["Si", 0.9999, 0.8341, 0.0536], ["Si", 0.0001, 0.3337, 0.0543], ["C", 0.1667, 0.5, 0.0673], ["C", 0.3333, 0.8333, 0.0673], ["C", 0.1667, 1.0, 0.0673], ["C", 0.3333, 0.3333, 0.0673], ["C", 0.5, 0.6667, 0.0673], ["C", 0.5, 0.1667, 0.0673], ["C", 0.6667, 0.5, 0.0673], ["C", 0.8333, 0.8333, 0.0673], ["C", 0.6667, 1.0, 0.0673], ["C", 0.8333, 0.3333, 0.0673], ["C", 0.0, 0.6667, 0.0673], ["C", 0.0, 0.1667, 0.0673], ["Si", 0.1667, 0.5, 0.1079], ["Si", 0.3333, 0.8333, 0.1079], ["Si", 0.1667, 1.0, 0.1079], ["Si", 0.3333, 0.3333, 0.1079], ["Si", 0.5, 0.6667, 0.1079], ["Si", 0.5, 0.1667, 0.1079], ["Si", 0.6667, 0.5, 0.1079], ["Si", 0.8333, 0.8333, 0.1079], ["Si", 0.6667, 1.0, 0.1079], ["Si", 0.8333, 0.3333, 0.1079], ["Si", 0.0, 0.6667, 0.1079], ["Si", 0.0, 0.1667, 0.1079], ["C", 0.1667, 0.6667, 0.1215], ["C", 0.3333, 0.0, 0.1215], ["C", 0.1667, 0.1667, 0.1215], ["C", 0.3333, 0.5, 0.1215], ["C", 0.5, 0.8333, 0.1215], ["C", 0.5, 0.3333, 0.1215], ["C", 0.6667, 0.6667, 0.1215], ["C", 0.8333, 0.0, 0.1215], ["C", 0.6667, 0.1667, 0.1215], ["C", 0.8333, 0.5, 0.1215], ["C", 0.0, 0.8333, 0.1215], ["C", 0.0, 0.3333, 0.1215], ["Si", 0.1667, 0.6667, 0.1619], ["Si", 0.3333, 0.0, 0.1619], ["Si", 0.1667, 0.1667, 0.1619], ["Si", 0.3333, 0.5, 0.1619], ["Si", 0.5, 0.8333, 0.1619], ["Si", 0.5, 0.3333, 0.1619], ["Si", 0.6667, 0.6667, 0.1619], ["Si", 0.8333, 0.0, 0.1619], ["Si", 0.6667, 0.1667, 0.1619], ["Si", 0.8333, 0.5, 0.1619], ["Si", 0.0, 0.8333, 0.1619], ["Si", 0.0, 0.3333, 0.1619], ["C", 1.0, 0.5, 0.1753], ["C", 0.1667, 0.8333, 0.1753], ["C", 0.0, 0.0, 0.1753], ["C", 0.1667, 0.3333, 0.1753], ["C", 0.3333, 0.6667, 0.1753], ["C", 0.3333, 0.1667, 0.1753], ["C", 0.5, 0.5, 0.1753], ["C", 0.6667, 0.8333, 0.1753], ["C", 0.5, 1.0, 0.1753], ["C", 0.6667, 0.3333, 0.1753], ["C", 0.8333, 0.6667, 0.1753], ["C", 0.8333, 0.1667, 0.1753], ["Si", 1.0, 0.5, 0.2159], ["Si", 0.1667, 0.8333, 0.2159], ["Si", 0.0, 0.0, 0.2159], ["Si", 0.1667, 0.3333, 0.2159], ["Si", 0.3333, 0.6667, 0.2159], ["Si", 0.3333, 0.1667, 0.2159], ["Si", 0.5, 0.5, 0.2159], ["Si", 0.6667, 0.8333, 0.2159], ["Si", 0.5, 1.0, 0.2159], ["Si", 0.6667, 0.3333, 0.2159], ["Si", 0.8333, 0.6667, 0.2159], ["Si", 0.8333, 0.1667, 0.2159], ["C", 0.1667, 0.6667, 0.2294], ["C", 0.3333, 0.0, 0.2294], ["C", 0.1667, 0.1667, 0.2294], ["C", 0.3333, 0.5, 0.2294], ["C", 0.5, 0.8333, 0.2294], ["C", 0.5, 0.3333, 0.2294], ["C", 0.6667, 0.6667, 0.2294], ["C", 0.8333, 0.0, 0.2294], ["C", 0.6667, 0.1667, 0.2294], ["C", 0.8333, 0.5, 0.2294], ["C", 0.0, 0.8333, 0.2294], ["C", 0.0, 0.3333, 0.2294], ["H", 0.1667, 0.6667, 0.2523], ["H", 0.3333, 0.0, 0.2523], ["H", 0.1667, 0.1667, 0.2523], ["H", 0.3333, 0.5, 0.2523], ["H", 0.5, 0.8333, 0.2523], ["H", 0.5, 0.3333, 0.2523], ["H", 0.6667, 0.6667, 0.2523], ["H", 0.8333, 0.0, 0.2523], ["H", 0.6667, 0.1667, 0.2523], ["H", 0.8333, 0.5, 0.2523], ["H", 0.0, 0.8333, 0.2523], ["H", 0.0, 0.3333, 0.2523], ["O", 0.1455, 0.4019, 0.8686], ["O", 0.0402, 0.2242, 0.9184], ["O", 0.3554, 0.4909, 0.7839], ["La", 0.3965, 0.3705, 0.7469], ["Si", 0.7972, 0.7085, 0.7568], ["Si", 0.0764, 0.3179, 0.7266], ["O", 0.5518, 0.5983, 0.696], ["O", 0.1597, 0.7572, 0.8204], ["La", 0.5691, 0.7267, 0.7979], ["La", 0.7089, 0.4808, 0.8793], ["Si", 0.7043, 0.7442, 0.7018], ["O", 0.2155, 0.8029, 0.6865], ["O", 0.3262, 0.6632, 0.9634], ["O", 0.4583, 0.0912, 0.8072], ["O", 0.5367, 0.5063, 0.6241], ["O", 0.8705, 0.1178, 0.8595], ["O", 0.8317, 0.6465, 0.9657], ["O", 0.3586, 0.6858, 0.6216], ["O", 0.3644, 0.9984, 0.919], ["Si", 0.8019, 0.7754, 0.8503], ["Si", 0.7042, 0.9868, 0.8608], ["O", 0.6631, 0.2992, 0.8389], ["O", 0.738, 0.5097, 0.6677], ["La", 0.3491, 0.4971, 0.6707], ["La", 0.042, 0.4639, 0.9099], ["La", 0.9339, 0.0711, 0.6679], ["O", 0.8582, 0.1985, 0.6214], ["O", 0.6621, 0.8409, 0.9639], ["O", 0.1225, 0.3145, 0.7601], ["O", 0.8621, 0.1761, 0.9643], ["O", 0.472, 0.3287, 0.7912], ["O", 0.9326, 0.3407, 0.7291], ["Si", 0.3565, 0.1597, 0.7976], ["Si", 0.8263, 0.5003, 0.9542], ["La", 0.3499, 0.3629, 0.9257], ["O", 0.4766, 0.9526, 0.7159], ["O", 0.9047, 0.6576, 0.7703], ["O", 0.6278, 0.5784, 0.7624], ["Si", 0.3176, 0.1407, 0.6603], ["La", 0.501, 0.8142, 0.9294], ["O", 0.4795, 0.9969, 0.9656], ["O", 0.0058, 0.0329, 0.9638], ["O", 0.1909, 0.861, 0.9644], ["O", 0.1568, 0.8243, 0.6221], ["O", 0.8038, 0.8238, 0.6741], ["Si", 0.4936, 0.8418, 0.6338], ["O", 0.8403, 0.4975, 0.9207], ["O", 0.1092, 0.2802, 0.815], ["O", 0.8305, 0.309, 0.7848], ["Si", 0.3833, 0.9148, 0.6863], ["O", 0.9751, 0.4991, 0.9656], ["O", 0.1507, 0.0326, 0.6683], ["O", 0.4218, 0.0743, 0.6721], ["O", 0.6915, 0.842, 0.8444], ["Si", 0.7922, 0.2633, 0.7522], ["O", 0.338, 0.1647, 0.6246], ["Si", 0.6457, 0.9922, 0.7184], ["O", 0.3772, 0.2996, 0.6742], ["O", 0.79, 0.7223, 0.8824], ["O", 0.8211, 0.6483, 0.6204], ["O", 0.338, 0.1497, 0.9644], ["Si", 0.0055, 0.1765, 0.9511], ["O", 0.4876, 0.4887, 0.9634], ["O", 0.5174, 0.2865, 0.9065], ["La", 0.7417, 0.3136, 0.6894], ["O", 0.7264, 0.0882, 0.6899], ["O", 0.3902, 0.7725, 0.7925], ["O", 0.6406, 0.8432, 0.6224], ["Si", 0.5417, 0.1272, 0.8376], ["Si", 0.2563, 0.6857, 0.8139], ["O", 0.2675, 0.102, 0.768], ["O", 0.7339, 0.6329, 0.8288], ["O", 0.8177, 0.7221, 0.7221], ["O", 0.689, 0.3208, 0.7381], ["La", 0.9293, 0.3346, 0.8345], ["O", 0.9598, 0.9016, 0.8399], ["O", 0.7163, 0.0884, 0.7471], ["O", 0.4638, 0.8372, 0.6674], ["O", 0.8189, 0.845, 0.7754], ["O", 0.3344, 0.6415, 0.841], ["O", 0.9965, 0.4941, 0.6198], ["O", 0.251, 0.1404, 0.8956], ["O", 0.0351, 0.171, 0.7104], ["Si", 0.3374, 0.0026, 0.953], ["O", 0.1367, 0.5221, 0.7998], ["O", 0.1539, 0.3186, 0.9658], ["O", 0.685, 0.3541, 0.9661], ["O", 0.9737, 0.3502, 0.6675], ["La", 0.7185, 0.4528, 0.7953], ["O", 0.9771, 0.9841, 0.623], ["Si", 0.308, 0.5463, 0.8709], ["Si", 0.1837, 0.4013, 0.7908], ["La", 0.0184, 0.7823, 0.6617], ["O", 0.6292, 0.9487, 0.8911], ["O", 0.4356, 0.0831, 0.8653], ["La", 0.0654, 0.8829, 0.7975], ["O", 0.2937, 0.6301, 0.8993], ["O", 0.4978, 0.9838, 0.6202], ["O", 0.6631, 0.8511, 0.7198], ["O", 0.423, 0.4945, 0.8794], ["O", 0.9224, 0.4688, 0.8702], ["O", 0.2275, 0.4463, 0.7128], ["O", 0.6726, 0.3557, 0.6215], ["La", 0.1079, 0.148, 0.8586], ["Si", 0.6854, 0.504, 0.6358], ["O", 0.1424, 0.3503, 0.6235], ["Si", 0.3956, 0.1282, 0.8955], ["Si", 0.9927, 0.3537, 0.634], ["O", 0.6224, 0.0333, 0.8368], ["O", 0.2389, 0.1121, 0.823]]}, "structure_after_r2scan": {"lattice_angstrom": [[9.228, 5.328, 0.0], [-9.228, 5.328, 0.0], [0.0, 0.0, 46.656]], "sites_fractional": [["Si", 0.9998, 0.5024, 0.5849], ["Si", 0.165, 0.8321, 0.5883], ["Si", 0.9951, 0.9953, 0.5892], ["Si", 0.1647, 0.3332, 0.5872], ["Si", 0.3339, 0.6672, 0.5862], ["Si", 0.3315, 0.1636, 0.5899], ["Si", 0.5051, 0.5, 0.5884], ["Si", 0.664, 0.836, 0.5874], ["Si", 0.497, 0.9986, 0.5858], ["Si", 0.6663, 0.3339, 0.5864], ["Si", 0.8343, 0.6677, 0.5856], ["Si", 0.8351, 0.1687, 0.5864], ["C", 0.1677, 0.6668, 0.5735], ["C", 0.3316, 0.0005, 0.5742], ["C", 0.1654, 0.1658, 0.5759], ["C", 0.3355, 0.4987, 0.5755], ["C", 0.4986, 0.8329, 0.5723], ["C", 0.4977, 0.3314, 0.5745], ["C", 0.6662, 0.669, 0.5743], ["C", 0.8314, 0.0005, 0.5743], ["C", 0.6666, 0.1671, 0.5745], ["C", 0.8327, 0.5, 0.5727], ["C", 0.9997, 0.8332, 0.5737], ["C", 0.0007, 0.3345, 0.5726], ["Si", 0.1671, 0.6672, 0.5332], ["Si", 0.3325, 0.0002, 0.5338], ["Si", 0.1665, 0.1662, 0.5344], ["Si", 0.3341, 0.4994, 0.5338], ["Si", 0.4997, 0.8332, 0.5328], ["Si", 0.4989, 0.3326, 0.5338], ["Si", 0.6663, 0.6673, 0.5335], ["Si", 0.8328, 0.9998, 0.5337], ["Si", 0.6666, 0.1668, 0.5334], ["Si", 0.8333, 0.5, 0.5328], ["Si", 0.0001, 0.8335, 0.5336], ["Si", 0.0002, 0.3332, 0.5328], ["C", 0.1667, 0.5, 0.52], ["C", 0.3333, 0.8333, 0.52], ["C", 0.1667, 1.0, 0.52], ["C", 0.3333, 0.3333, 0.52], ["C", 0.5, 0.6667, 0.52], ["C", 0.5, 0.1667, 0.52], ["C", 0.6667, 0.5, 0.52], ["C", 0.8333, 0.8333, 0.52], ["C", 0.6667, 1.0, 0.52], ["C", 0.8333, 0.3333, 0.52], ["C", 0.0, 0.6667, 0.52], ["C", 0.0, 0.1667, 0.52], ["Si", 0.1667, 0.5, 0.4794], ["Si", 0.3333, 0.8333, 0.4794], ["Si", 0.1667, 1.0, 0.4794], ["Si", 0.3333, 0.3333, 0.4794], ["Si", 0.5, 0.6667, 0.4794], ["Si", 0.5, 0.1667, 0.4794], ["Si", 0.6667, 0.5, 0.4794], ["Si", 0.8333, 0.8333, 0.4794], ["Si", 0.6667, 1.0, 0.4794], ["Si", 0.8333, 0.3333, 0.4794], ["Si", 0.0, 0.6667, 0.4794], ["Si", 0.0, 0.1667, 0.4794], ["C", 0.1667, 0.6667, 0.4659], ["C", 0.3333, 0.0, 0.4659], ["C", 0.1667, 0.1667, 0.4659], ["C", 0.3333, 0.5, 0.4659], ["C", 0.5, 0.8333, 0.4659], ["C", 0.5, 0.3333, 0.4659], ["C", 0.6667, 0.6667, 0.4659], ["C", 0.8333, 0.0, 0.4659], ["C", 0.6667, 0.1667, 0.4659], ["C", 0.8333, 0.5, 0.4659], ["C", 0.0, 0.8333, 0.4659], ["C", 0.0, 0.3333, 0.4659], ["Si", 0.1667, 0.6667, 0.4255], ["Si", 0.3333, 0.0, 0.4255], ["Si", 0.1667, 0.1667, 0.4255], ["Si", 0.3333, 0.5, 0.4255], ["Si", 0.5, 0.8333, 0.4255], ["Si", 0.5, 0.3333, 0.4255], ["Si", 0.6667, 0.6667, 0.4255], ["Si", 0.8333, 0.0, 0.4255], ["Si", 0.6667, 0.1667, 0.4255], ["Si", 0.8333, 0.5, 0.4255], ["Si", 0.0, 0.8333, 0.4255], ["Si", 0.0, 0.3333, 0.4255], ["C", 1.0, 0.5, 0.4121], ["C", 0.1667, 0.8333, 0.4121], ["C", 0.0, 0.0, 0.4121], ["C", 0.1667, 0.3333, 0.4121], ["C", 0.3333, 0.6667, 0.4121], ["C", 0.3333, 0.1667, 0.4121], ["C", 0.5, 0.5, 0.4121], ["C", 0.6667, 0.8333, 0.4121], ["C", 0.5, 1.0, 0.4121], ["C", 0.6667, 0.3333, 0.4121], ["C", 0.8333, 0.6667, 0.4121], ["C", 0.8333, 0.1667, 0.4121], ["Si", 1.0, 0.5, 0.3715], ["Si", 0.1667, 0.8333, 0.3715], ["Si", 0.0, 0.0, 0.3715], ["Si", 0.1667, 0.3333, 0.3715], ["Si", 0.3333, 0.6667, 0.3715], ["Si", 0.3333, 0.1667, 0.3715], ["Si", 0.5, 0.5, 0.3715], ["Si", 0.6667, 0.8333, 0.3715], ["Si", 0.5, 1.0, 0.3715], ["Si", 0.6667, 0.3333, 0.3715], ["Si", 0.8333, 0.6667, 0.3715], ["Si", 0.8333, 0.1667, 0.3715], ["C", 0.1667, 0.6667, 0.358], ["C", 0.3333, 0.0, 0.358], ["C", 0.1667, 0.1667, 0.358], ["C", 0.3333, 0.5, 0.358], ["C", 0.5, 0.8333, 0.358], ["C", 0.5, 0.3333, 0.358], ["C", 0.6667, 0.6667, 0.358], ["C", 0.8333, 0.0, 0.358], ["C", 0.6667, 0.1667, 0.358], ["C", 0.8333, 0.5, 0.358], ["C", 0.0, 0.8333, 0.358], ["C", 0.0, 0.3333, 0.358], ["H", 0.1667, 0.6667, 0.3351], ["H", 0.3333, 0.0, 0.3351], ["H", 0.1667, 0.1667, 0.3351], ["H", 0.3333, 0.5, 0.3351], ["H", 0.5, 0.8333, 0.3351], ["H", 0.5, 0.3333, 0.3351], ["H", 0.6667, 0.6667, 0.3351], ["H", 0.8333, 0.0, 0.3351], ["H", 0.6667, 0.1667, 0.3351], ["H", 0.8333, 0.5, 0.3351], ["H", 0.0, 0.8333, 0.3351], ["H", 0.0, 0.3333, 0.3351], ["Si", 0.9992, 0.5, 0.0012], ["Si", 0.1677, 0.8337, 0.0004], ["Si", 0.9997, 0.0019, 0.9998], ["Si", 0.1691, 0.3343, 0.0015], ["Si", 0.3315, 0.6651, 0.9987], ["Si", 0.335, 0.1652, 0.0008], ["Si", 0.4981, 0.4986, 0.9976], ["Si", 0.6658, 0.8332, 0.9987], ["Si", 0.4997, 0.9969, 0.0019], ["Si", 0.6683, 0.3347, 0.0009], ["Si", 0.8316, 0.6646, 0.0005], ["Si", 0.837, 0.1666, 0.0], ["C", 0.1658, 0.6669, 0.0132], ["C", 0.3337, 0.9996, 0.0147], ["C", 0.1688, 0.1661, 0.0137], ["C", 0.3343, 0.5004, 0.0131], ["C", 0.4991, 0.8312, 0.0136], ["C", 0.5001, 0.3329, 0.0128], ["C", 0.6653, 0.6654, 0.0123], ["C", 0.8333, 0.9994, 0.0135], ["C", 0.6686, 0.1662, 0.0126], ["C", 0.8335, 0.5, 0.0151], ["C", 0.9998, 0.8342, 0.0122], ["C", 0.0013, 0.3343, 0.0139], ["Si", 0.1666, 0.6667, 0.0538], ["Si", 0.3332, 0.9998, 0.0545], ["Si", 0.1673, 0.1664, 0.0541], ["Si", 0.3339, 0.5004, 0.0535], ["Si", 0.4997, 0.8324, 0.0537], ["Si", 0.4998, 0.3336, 0.0536], ["Si", 0.6658, 0.6661, 0.0532], ["Si", 0.833, 0.9995, 0.0537], ["Si", 0.6674, 0.1664, 0.0538], ["Si", 0.8332, 0.5001, 0.0546], ["Si", 0.9997, 0.8335, 0.0536], ["Si", 0.0002, 0.3336, 0.0541], ["C", 0.1667, 0.5, 0.0673], ["C", 0.3333, 0.8333, 0.0673], ["C", 0.1667, 1.0, 0.0673], ["C", 0.3333, 0.3333, 0.0673], ["C", 0.5, 0.6667, 0.0673], ["C", 0.5, 0.1667, 0.0673], ["C", 0.6667, 0.5, 0.0673], ["C", 0.8333, 0.8333, 0.0673], ["C", 0.6667, 1.0, 0.0673], ["C", 0.8333, 0.3333, 0.0673], ["C", 0.0, 0.6667, 0.0673], ["C", 0.0, 0.1667, 0.0673], ["Si", 0.1667, 0.5, 0.1079], ["Si", 0.3333, 0.8333, 0.1079], ["Si", 0.1667, 1.0, 0.1079], ["Si", 0.3333, 0.3333, 0.1079], ["Si", 0.5, 0.6667, 0.1079], ["Si", 0.5, 0.1667, 0.1079], ["Si", 0.6667, 0.5, 0.1079], ["Si", 0.8333, 0.8333, 0.1079], ["Si", 0.6667, 1.0, 0.1079], ["Si", 0.8333, 0.3333, 0.1079], ["Si", 0.0, 0.6667, 0.1079], ["Si", 0.0, 0.1667, 0.1079], ["C", 0.1667, 0.6667, 0.1215], ["C", 0.3333, 0.0, 0.1215], ["C", 0.1667, 0.1667, 0.1215], ["C", 0.3333, 0.5, 0.1215], ["C", 0.5, 0.8333, 0.1215], ["C", 0.5, 0.3333, 0.1215], ["C", 0.6667, 0.6667, 0.1215], ["C", 0.8333, 0.0, 0.1215], ["C", 0.6667, 0.1667, 0.1215], ["C", 0.8333, 0.5, 0.1215], ["C", 0.0, 0.8333, 0.1215], ["C", 0.0, 0.3333, 0.1215], ["Si", 0.1667, 0.6667, 0.1619], ["Si", 0.3333, 0.0, 0.1619], ["Si", 0.1667, 0.1667, 0.1619], ["Si", 0.3333, 0.5, 0.1619], ["Si", 0.5, 0.8333, 0.1619], ["Si", 0.5, 0.3333, 0.1619], ["Si", 0.6667, 0.6667, 0.1619], ["Si", 0.8333, 0.0, 0.1619], ["Si", 0.6667, 0.1667, 0.1619], ["Si", 0.8333, 0.5, 0.1619], ["Si", 0.0, 0.8333, 0.1619], ["Si", 0.0, 0.3333, 0.1619], ["C", 1.0, 0.5, 0.1753], ["C", 0.1667, 0.8333, 0.1753], ["C", 0.0, 0.0, 0.1753], ["C", 0.1667, 0.3333, 0.1753], ["C", 0.3333, 0.6667, 0.1753], ["C", 0.3333, 0.1667, 0.1753], ["C", 0.5, 0.5, 0.1753], ["C", 0.6667, 0.8333, 0.1753], ["C", 0.5, 1.0, 0.1753], ["C", 0.6667, 0.3333, 0.1753], ["C", 0.8333, 0.6667, 0.1753], ["C", 0.8333, 0.1667, 0.1753], ["Si", 1.0, 0.5, 0.2159], ["Si", 0.1667, 0.8333, 0.2159], ["Si", 0.0, 0.0, 0.2159], ["Si", 0.1667, 0.3333, 0.2159], ["Si", 0.3333, 0.6667, 0.2159], ["Si", 0.3333, 0.1667, 0.2159], ["Si", 0.5, 0.5, 0.2159], ["Si", 0.6667, 0.8333, 0.2159], ["Si", 0.5, 1.0, 0.2159], ["Si", 0.6667, 0.3333, 0.2159], ["Si", 0.8333, 0.6667, 0.2159], ["Si", 0.8333, 0.1667, 0.2159], ["C", 0.1667, 0.6667, 0.2294], ["C", 0.3333, 0.0, 0.2294], ["C", 0.1667, 0.1667, 0.2294], ["C", 0.3333, 0.5, 0.2294], ["C", 0.5, 0.8333, 0.2294], ["C", 0.5, 0.3333, 0.2294], ["C", 0.6667, 0.6667, 0.2294], ["C", 0.8333, 0.0, 0.2294], ["C", 0.6667, 0.1667, 0.2294], ["C", 0.8333, 0.5, 0.2294], ["C", 0.0, 0.8333, 0.2294], ["C", 0.0, 0.3333, 0.2294], ["H", 0.1667, 0.6667, 0.2523], ["H", 0.3333, 0.0, 0.2523], ["H", 0.1667, 0.1667, 0.2523], ["H", 0.3333, 0.5, 0.2523], ["H", 0.5, 0.8333, 0.2523], ["H", 0.5, 0.3333, 0.2523], ["H", 0.6667, 0.6667, 0.2523], ["H", 0.8333, 0.0, 0.2523], ["H", 0.6667, 0.1667, 0.2523], ["H", 0.8333, 0.5, 0.2523], ["H", 0.0, 0.8333, 0.2523], ["H", 0.0, 0.3333, 0.2523], ["O", 0.1442, 0.3737, 0.8676], ["O", 0.0418, 0.2149, 0.919], ["O", 0.3491, 0.448, 0.7856], ["La", 0.3899, 0.3362, 0.7456], ["Si", 0.7847, 0.6843, 0.7548], ["Si", 0.072, 0.2888, 0.7273], ["O", 0.5437, 0.591, 0.6937], ["O", 0.1479, 0.7218, 0.819], ["La", 0.5597, 0.6933, 0.7976], ["La", 0.7065, 0.459, 0.8779], ["Si", 0.697, 0.7337, 0.6996], ["O", 0.2063, 0.7874, 0.6873], ["O", 0.3242, 0.6627, 0.9644], ["O", 0.4601, 0.0559, 0.8075], ["O", 0.5344, 0.5024, 0.6245], ["O", 0.8772, 0.0842, 0.8621], ["O", 0.8347, 0.6436, 0.9656], ["O", 0.3562, 0.6821, 0.6217], ["O", 0.3644, 0.985, 0.9195], ["Si", 0.8033, 0.753, 0.8482], ["Si", 0.7083, 0.9609, 0.8615], ["O", 0.6551, 0.282, 0.8376], ["O", 0.7355, 0.505, 0.668], ["La", 0.3362, 0.4813, 0.6708], ["La", 0.0389, 0.4422, 0.9085], ["La", 0.9218, 0.0593, 0.6667], ["O", 0.8601, 0.1965, 0.6219], ["O", 0.6614, 0.8391, 0.9645], ["O", 0.1156, 0.2762, 0.7605], ["O", 0.8649, 0.1741, 0.9647], ["O", 0.4744, 0.29, 0.7879], ["O", 0.9367, 0.3238, 0.7306], ["Si", 0.36, 0.1222, 0.7955], ["Si", 0.8311, 0.4988, 0.9534], ["La", 0.3495, 0.3538, 0.9246], ["O", 0.4673, 0.9393, 0.716], ["O", 0.8974, 0.6369, 0.7671], ["O", 0.6178, 0.5492, 0.7607], ["Si", 0.3114, 0.1317, 0.6603], ["La", 0.497, 0.8005, 0.9304], ["O", 0.4797, 0.9936, 0.9663], ["O", 0.0055, 0.0279, 0.9646], ["O", 0.1906, 0.8581, 0.9651], ["O", 0.1578, 0.821, 0.6222], ["O", 0.8002, 0.8125, 0.6724], ["Si", 0.4903, 0.8376, 0.6339], ["O", 0.845, 0.493, 0.9199], ["O", 0.0966, 0.2384, 0.8147], ["O", 0.8264, 0.2842, 0.7852], ["Si", 0.3739, 0.9024, 0.6864], ["O", 0.9775, 0.4969, 0.9658], ["O", 0.1437, 0.0265, 0.6683], ["O", 0.4078, 0.0585, 0.6721], ["O", 0.6914, 0.8193, 0.8432], ["Si", 0.7913, 0.2427, 0.7523], ["O", 0.3349, 0.1612, 0.6249], ["Si", 0.6378, 0.9833, 0.7172], ["O", 0.3723, 0.2881, 0.6753], ["O", 0.7965, 0.702, 0.8804], ["O", 0.8188, 0.644, 0.6208], ["O", 0.3382, 0.1447, 0.9644], ["Si", 0.0067, 0.171, 0.9516], ["O", 0.4833, 0.4842, 0.963], ["O", 0.5198, 0.2719, 0.9071], ["La", 0.7653, 0.3253, 0.6906], ["O", 0.7191, 0.0888, 0.6898], ["O", 0.38, 0.7358, 0.7919], ["O", 0.6389, 0.8414, 0.6228], ["Si", 0.5434, 0.1082, 0.8378], ["Si", 0.2466, 0.6511, 0.8135], ["O", 0.2678, 0.0602, 0.7663], ["O", 0.732, 0.6087, 0.8273], ["O", 0.8046, 0.7051, 0.7203], ["O", 0.6949, 0.3082, 0.7382], ["La", 0.9161, 0.2901, 0.8344], ["O", 0.9611, 0.8764, 0.8373], ["O", 0.7097, 0.069, 0.7469], ["O", 0.4594, 0.8308, 0.6675], ["O", 0.8018, 0.8159, 0.7744], ["O", 0.3297, 0.6192, 0.8417], ["O", 0.9969, 0.49, 0.6205], ["O", 0.2532, 0.1254, 0.896], ["O", 0.0191, 0.1425, 0.7103], ["Si", 0.3377, 0.9969, 0.9533], ["O", 0.1313, 0.4837, 0.8009], ["O", 0.1545, 0.314, 0.9661], ["O", 0.6891, 0.3543, 0.966], ["O", 0.9903, 0.3479, 0.6678], ["La", 0.7184, 0.4317, 0.7936], ["O", 0.9756, 0.979, 0.6229], ["Si", 0.3086, 0.5142, 0.8697], ["Si", 0.1767, 0.3626, 0.7912], ["La", 0.0164, 0.7785, 0.6612], ["O", 0.6254, 0.9175, 0.8909], ["O", 0.4389, 0.0651, 0.8659], ["La", 0.0632, 0.8542, 0.7946], ["O", 0.3026, 0.5857, 0.9011], ["O", 0.4956, 0.9804, 0.6206], ["O", 0.6602, 0.8451, 0.7168], ["O", 0.4247, 0.4606, 0.8751], ["O", 0.9108, 0.4288, 0.8698], ["O", 0.226, 0.4157, 0.7146], ["O", 0.6715, 0.3532, 0.6216], ["La", 0.1141, 0.1189, 0.8568], ["Si", 0.6826, 0.4997, 0.6361], ["O", 0.1458, 0.3475, 0.6232], ["Si", 0.3985, 0.1144, 0.8957], ["Si", 0.9977, 0.3507, 0.634], ["O", 0.6429, 0.0328, 0.8389], ["O", 0.2436, 0.0829, 0.8208]]}, "definitions": "The barrier for holes is the channel's valence edge less the insulator's, and that for electrons is the insulator's conduction edge less the channel's. By our own rule, the glass's valence edge passes over one filled level for every 20 anions, which in oxides usually puts it 0.2 to 0.7 eV under the highest, and with nitrogen can put it further. Its conduction edge passes over up to as many empty levels that are spread over fewer than ten atoms.", "run_times": ["r²SCAN and HSE06 on the channel's crystal (8 atoms): 8 s on 16 vCPUs (Intel Xeon).", "melt, quench and vibrations of the glass with PET-MAD, 6 runs (112 atoms): 1,949 to 2,708 s each on 4 vCPUs (AMD EPYC).", "r²SCAN relaxation of the glass in the DFT code, 6 runs (112 atoms): 209 to 543 s each on 16 vCPUs (AMD EPYC).", "levels of the glass in the DFT code, once with HSE06 and twice with dielectric-dependent PBE0, 6 runs (112 atoms): 307 to 638 s each on 16 vCPUs (AMD EPYC).", "melt and quench of the insulator on the channel with PET-MAD, 10 runs (278 atoms): 649 to 1,363 s each on 16 vCPUs (AMD EPYC, Intel Xeon).", "r²SCAN relaxation of the stack in the DFT code, 10 runs (374 atoms): 213 to 959 s each on 16 vCPUs (AMD EPYC, Intel Xeon)."]}